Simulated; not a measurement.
{"property": "hyperfine couplings of a paramagnetic defect, as ESR and ENDOR would see them", "host": "silicon", "formula": "Si", "defect": "Mn on a site of Si", "symbol": "Mn_Si", "charge": -2, "spin_S": "5/2", "method": "Every coupling is calculated by DFT, and not measured, in the plane-wave PAW program VASP 6.6.1 (a patched build), with the tensors as in Szász, Hornos, Marsman and Gali (Phys. Rev. B 88, 075202). Each is under its method's name: the screened hybrid HSE06; DD-PBE0, an unscreened hybrid with a share of 1/ε∞ = 0.089 of exact exchange (with ε∞ from HSE06 in our DFT code); the meta-GGA r²SCAN; or the GGA PBEsol. With less exact exchange a trapped carrier tends to spread further. The cell has 216 sites, on r²SCAN's lattice from our DFT code, with the Γ point alone, a cutoff of 400 eV and the PAW files Mn_pv and Si_GW. The starting structure and the spin came from an earlier search over sites, shapes and spins, in r²SCAN and HSE06 in our DFT code. HSE06 relaxed it at that spin, aiming at forces under 0.05 eV/Å. Each method was then made self-consistent at that one structure and spin, from HSE06's orbitals. To show the one k-point's error, which is probably smaller in the hybrids, PBEsol was also run on a 2×2×2 Monkhorst–Pack mesh. The contact term includes VASP's perturbative term for the core's polarisation at Mn, which VASP finds with a GGA's potential in every method. It leaves out the frozen core's polarisation at Si. No zero-field splitting is given, since this method can't give one for spins on heavier atoms or on separate anions. The calculation is scalar-relativistic, with no spin–orbit coupling, and so has no g shift and no orbital term. It has no vibrations either. Nuclear spins, moments and abundances are from EasySpin's table, after Stone (IAEA INDC(NDS)-0658 and 0650).", "lab_check": "For transition-metal guests' own nuclei, the method missed its check against 28 measured couplings: HSE06's median error in a coupling's size was 39%, with 8 within 30%. DD-PBE0's was 39%, r²SCAN's 51% and PBEsol's 48%. Even the 16 d³ and d⁵ ions of V to Fe, which have little orbital moment, were all too small in size in HSE06, by 30 to 57%. The 5 d⁷ and d⁸ ions of Co, Ni and Cu, whose orbital term is left out, were all too large, by 15 to 216%. For nuclei other than transition-metal guests' own, the method passed its check against 73 measured couplings of 45 centres: HSE06's median error in a coupling's size was 7%, with 65 within 30%. DD-PBE0's was 7%, r²SCAN's 10% and PBEsol's 19%. HSE06's median error in 16 measured quadrupole couplings' sizes was 8%, and 58 of 71 centres had the point group of their source's model. Signs weren't checked, and many of the measured values were read from abstracts or from others' tables. Another 8 measured centres have no finished calculation.", "known_error": "In tests in HSE06 on a few centres, the largest coupling of the atom with the most spin changed by up to 7% in a cell twice as large (5 centres, in SiC, AlN, Si₃N₄ and HfO₂), by up to 3% with a higher cutoff and finer grids (9 centres), and by under 1% when relaxed further (10). In the first two of those tests, weaker couplings changed by up to 11% and 6%. All of those were at the Γ point. For five more centres in smaller cells of InGaZnO₄, In₂O₃ and ZnO, three of them at a mean-value point, the higher cutoff and finer grids changed none by over 4%. In narrower gaps the spin reaches further, and the errors are larger: for Se⁺ in Si, in PBEsol, 512 sites on a mesh changed the nearest Si's coupling by about 20%, and a weaker one by over a factor of two. Each PAW file was tested on a few small radicals or free ions, against all-electron X2C in PySCF in the same functional, with the coupling's operator by our own code. Each isotope below has VASP's error in a for the worst test with s-like spin, and for the worst with pure p or d spin, whose a comes from polarisation alone, where there was such a test. Those errors are percentages of the all-electron HSE06 value, and a positive one lies on the side away from zero. With p or d spin, much of r²SCAN's and PBEsol's difference from HSE06 in a is this error in the core's treatment, so b and the atoms' spins compare the functionals more fairly. The field gradients weren't tested in that way. Quadrupole couplings of B, Zn, Ga, Ge and In may be somewhat off. Searching 47 defects again, with three times the random moves, found a state that was over 0.1 eV lower at 5 of their 154 stable charges (3%), all in oxides.", "definitions": "Couplings are for H = S·A·I, with the state's whole spin S, and include the sign of the isotope's magnetic moment. The isotropic part a is the contact term. The axial part b is half of the dipolar principal value of largest size, so an axial tensor has a + 2b along its axis and a − b across it. At g = 2, 28.0 MHz splits a line by 1 mT. Vzz is the electric field gradient's principal value of largest size, and η is |Vxx − Vyy|/|Vzz|. In the methods other than HSE06, b and Vzz are from the principal values whose axes lie nearest to HSE06's. An atom's spin is the net spin, in electrons, of all the space that is nearer to it than to any other atom, so a vacancy's is shared among its neighbours. The parts by angular momentum are those within its PAW sphere, which misses much of a diffuse orbital and can take in some of a neighbour's. Places are in Å from the defect's middle. They and the axes are in the Cartesian frame of the primitive cell below. A small v is a vacancy.", "notes": ["Spin lies in the d shell of Mn. Except in high-spin d⁵ and octahedral d³, the missing orbital term can change its couplings by up to a factor of three, or even their sign."], "structure_in_HSE06": {"in_words": "One Mn lies on a 4-fold site of Si, with 4 Si at 2.43 to 2.44 Å.", "atoms_as_element_x_y_z_spin": ["Mn 0.00 0.00 0.00 4.57", "Si -1.42 1.40 -1.40 0.02", "Si 1.40 -1.42 -1.40 0.02", "Si 1.40 1.40 1.42 0.02", "Si -1.41 -1.41 1.41 0.02"]}, "spin_on_all_atoms_by_element": {"HSE06": {"Mn": 4.57, "Si": 0.43}, "DD-PBE0": {"Mn": 4.3, "Si": 0.7}, "r²SCAN": {"Mn": 4.34, "Si": 0.66}, "PBEsol": {"Mn": 3.79, "Si": 1.21}, "PBEsol on the mesh": {"Mn": 3.98, "Si": 1.02}}, "isotopes": {"⁵⁵Mn": {"I": "5/2", "γ/2π_MHz/T": 10.529, "Q_barn": 0.33, "natural_abundance_percent": 100.0, "tests_on_radicals": {"with pure d spin": {"all_electron_a_in_HSE06_MHz": -291, "VASP's_error_percent": {"HSE06": -9, "r²SCAN": 13, "PBEsol": 0}}}}, "²⁹Si": {"I": "1/2", "γ/2π_MHz/T": -8.465, "natural_abundance_percent": 4.6832, "tests_on_radicals": {"with s-like spin": {"all_electron_a_in_HSE06_MHz": -416, "VASP's_error_percent": {"HSE06": 1, "r²SCAN": -5, "PBEsol": 2}}, "with pure p spin": {"all_electron_a_in_HSE06_MHz": -145, "VASP's_error_percent": {"HSE06": 3, "r²SCAN": -15, "PBEsol": 8}}, "VASP's_error_in_b_in_HSE06_percent": -1}}}, "about_the_shells": "No symmetry was imposed on the runs. The approximate point group has those of the crystal's operations that keep the nearby atoms within 0.07 Å (0.2 Å in a flexible network, if its bonds match), and the main spins and their couplings within 15%, in HSE06 or on a mesh if one was run. Spins and tensors are averaged over it, since the supercell and its k-point often have less symmetry than the defect. Where they split like nuclei by more than that, the group found is too low. A shell is the nuclei of one element that lie about as far from the defect's middle and whose principal values match within about 5% of the largest, by symmetry or by chance. Its values are their mean, and its place, neighbours and axis are those of one of them. Only the defect's own atoms, those with the most spin and the most strongly coupled are given, and none that lies nearly as close to the defect's image in the next cell. The values are for one frozen structure, whose spin can be gathered on fewer atoms than ESR finds. A real centre that hops or tunnels between like distortions shows their average, and one on another of the host's sites may differ.", "approximate_point_group": "Td", "shells": [{"nucleus": "⁵⁵Mn", "count": 1, "role": "the defect's own and the one with the most spin in HSE06", "place_Å": "0.00 0.00 0.00", "neighbours": "4 Si at 2.43 to 2.44 Å", "spin_on_each_atom": {"HSE06": 4.573, "DD-PBE0": 4.299, "r²SCAN": 4.342, "PBEsol": 3.789, "PBEsol on the mesh": 3.984}, "spin_in_its_sphere_in_HSE06": {"s": 0.039, "p": 0.092, "d": 4.055}, "isotropic_a_MHz": {"HSE06": -47.9, "DD-PBE0": -38.2, "r²SCAN": 2.51, "PBEsol": -26.0, "PBEsol on the mesh": -28.7}, "core's_part_of_a_in_HSE06_MHz": -211, "axial_b_MHz": {"HSE06": 0.0, "DD-PBE0": 0.0, "r²SCAN": 0.0, "PBEsol": 0.0, "PBEsol on the mesh": 0.0}, "principal_values_in_HSE06_MHz": [-47.9, -47.9, -47.9], "quadrupole_coupling_eQVzz/h_MHz": {"HSE06": 0.0, "DD-PBE0": 0.0, "r²SCAN": 0.0, "PBEsol": 0.0, "PBEsol on the mesh": 0.0}}, {"nucleus": "²⁹Si", "count": 4, "place_Å": "1.40 -1.42 -1.40", "from_the_nearest_atom_with_the_most_spin_Å": 2.43, "neighbours": "3 Si at 2.33 Å and 1 Mn at 2.43 Å", "spin_on_each_atom": {"HSE06": 0.019, "DD-PBE0": 0.05, "r²SCAN": 0.042, "PBEsol": 0.045, "PBEsol on the mesh": 0.05}, "spin_in_its_sphere_in_HSE06": {"s": -0.01, "p": -0.02, "d": 0.009}, "isotropic_a_MHz": {"HSE06": 17.6, "DD-PBE0": 15.9, "r²SCAN": 17.9, "PBEsol": 17.6, "PBEsol on the mesh": 13.7}, "axial_b_MHz": {"HSE06": -0.18, "DD-PBE0": -0.67, "r²SCAN": -0.63, "PBEsol": -0.52, "PBEsol on the mesh": -0.42}, "principal_values_in_HSE06_MHz": [17.8, 17.8, 17.3], "axis_of_b_in_HSE06": "0.58 -0.58 -0.58"}, {"nucleus": "²⁹Si", "count": 12, "caution": "Some of these results are doubtful; see the notes after them.", "place_Å": "-2.74 -2.74 0.04", "from_the_nearest_atom_with_the_most_spin_Å": 3.87, "neighbours": "4 Si at 2.33 to 2.36 Å", "spin_on_each_atom": {"HSE06": 0.015, "DD-PBE0": 0.02, "r²SCAN": 0.019, "PBEsol": 0.018, "PBEsol on the mesh": 0.024}, "spin_in_its_sphere_in_HSE06": {"s": 0.002, "p": 0.003, "d": 0.001}, "isotropic_a_MHz": {"HSE06": -4.16, "DD-PBE0": -4.97, "r²SCAN": -5.38, "PBEsol": -4.03, "PBEsol on the mesh": -6.2}, "axial_b_MHz": {"HSE06": -0.39, "DD-PBE0": -0.41, "r²SCAN": -0.42, "PBEsol": -0.3, "PBEsol on the mesh": -0.4}, "principal_values_in_HSE06_MHz": [-4.94, -3.84, -3.7], "axis_of_b_in_HSE06": "0.63 0.63 0.45", "notes_on_the_results": {"caution": ["Between the one k-point and the mesh, PBEsol differs by over a third in this shell's largest hyperfine coupling, so every method is rough there."]}}, {"nucleus": "²⁹Si", "count": 12, "place_Å": "-4.11 4.09 -1.34", "from_the_nearest_atom_with_the_most_spin_Å": 5.96, "neighbours": "4 Si at 2.34 to 2.36 Å", "spin_on_each_atom": {"HSE06": 0.009, "DD-PBE0": 0.013, "r²SCAN": 0.013, "PBEsol": 0.012, "PBEsol on the mesh": 0.016}, "spin_in_its_sphere_in_HSE06": {"s": 0.001, "p": 0.003}, "isotropic_a_MHz": {"HSE06": -2.37, "DD-PBE0": -3.59, "r²SCAN": -3.83, "PBEsol": -6.4, "PBEsol on the mesh": -5.12}, "axial_b_MHz": {"HSE06": -0.27, "DD-PBE0": -0.34, "r²SCAN": -0.34, "PBEsol": -0.23, "PBEsol on the mesh": -0.3}, "principal_values_in_HSE06_MHz": [-2.9, -2.12, -2.08], "axis_of_b_in_HSE06": "0.62 -0.62 0.49"}, {"nucleus": "²⁹Si", "count": 12, "place_Å": "5.45 5.45 0.01", "from_the_nearest_atom_with_the_most_spin_Å": 7.71, "neighbours": "4 Si at 2.35 to 2.36 Å", "spin_on_each_atom": {"HSE06": 0.003, "DD-PBE0": 0.004, "r²SCAN": 0.005, "PBEsol": 0.01, "PBEsol on the mesh": 0.008}, "spin_in_its_sphere_in_HSE06": {"p": 0.001}, "isotropic_a_MHz": {"HSE06": -0.53, "DD-PBE0": -0.82, "r²SCAN": -0.9, "PBEsol": -1.25, "PBEsol on the mesh": -1.62}, "axial_b_MHz": {"HSE06": -0.1, "DD-PBE0": -0.15, "r²SCAN": -0.15, "PBEsol": -0.23, "PBEsol on the mesh": -0.12}, "principal_values_in_HSE06_MHz": [-0.74, -0.45, -0.41], "axis_of_b_in_HSE06": "0.68 0.68 -0.28"}], "agreement_between_methods": {"about": "Each is against HSE06. The overlap is 1 − Σ|s − s′|/Σ(|s| + |s′|) over all atoms, and is 1 where their spins are the same. The counts and the mean are over the shells above that have a principal value of 5 MHz or more in HSE06, and the mean is of the changes' sizes, in the principal value whose axis lies nearest to that of HSE06's largest.", "DD-PBE0": {"overlap_of_the_atoms'_spins": 0.94, "shells_with_the_same_sign_of_a": "2 of 2", "same_strongest_shell": true, "mean_change_in_the_largest_principal_value_percent": 14}, "r²SCAN": {"overlap_of_the_atoms'_spins": 0.95, "shells_with_the_same_sign_of_a": "1 of 2", "same_strongest_shell": false, "mean_change_in_the_largest_principal_value_percent": 55}, "PBEsol": {"overlap_of_the_atoms'_spins": 0.84, "shells_with_the_same_sign_of_a": "2 of 2", "same_strongest_shell": true, "mean_change_in_the_largest_principal_value_percent": 24}}, "host_crystal": {"space_group": "Fd-3m", "primitive_cell_Å": ["0.0000 2.7221 -2.7221", "-2.7221 -2.7221 0.0000", "0.0000 2.7221 2.7221"], "supercell_matrix": [[-3, -6, -3], [-3, 0, 3], [-3, 0, -3]], "nearest_image_Å": 16.3}, "run_times": ["a rough start in PBEsol or PBEsol+U, an HSE06 relaxation, and the couplings in HSE06 and then in the three other methods, and in PBEsol on a mesh, in VASP (216 atoms): 39,475 s on 32 vCPUs (Intel Xeon)."]}